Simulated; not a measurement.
{"formula": "La3Ga5HfO14", "space_group": "P321", "property": "refractive index and optical absorption", "method": {"name": "r²SCAN by independent particles, moved to HSE06's gap, without excitons, local fields, phonons or spin–orbit coupling", "program": "dft", "known_error": "In our tests on 54 crystals with direct gaps over 1.2 eV, it missed the refractive index measured below the gap by 3% on average, while Abbe numbers were about a quarter too high, and absorption near the edge was often only half the measured."}, "notes": ["r²SCAN misplaces the f levels of La, so the transitions from or to them are unreliable.", "The remaining notes are on the crystal's structure and ground state.", "The gap in r²SCAN is typically 20 to 30% too narrow, by our tests."], "structure": {"cell": {"a": 8.297, "c": 5.16}, "sites": [["La", "3e", 0.4264, 0, 0], ["Ga", "2d", "1/3", "2/3", 0.469], ["Ga", "3f", 0.7536, 0, 0.5], ["Hf", "1a", 0, 0, 0], ["O", "2d", "1/3", "2/3", 0.8185], ["O", "6g", 0.0829, 0.2281, 0.7568], ["O", "6g", 0.1469, 0.6879, 0.3034]], "relaxed_in": "r²SCAN", "starting_structure": "a calculated one from the Materials Project"}, "values": {"refractive_index_at_long_wavelengths": 1.9, "electronic_permittivity": 3.6, "refractive_index_at_589_nm": 1.93, "refractive_index_at_589_nm_by_polarisation": {"across c": 1.92, "along c": 1.94}, "birefringence_at_long_wavelengths": 0.023, "birefringence_at_589_nm": 0.024, "abbe_number": 45, "onset_of_direct_absorption_at_1_per_μm_eV": 5.68, "onset_above_band_gap_eV": 0.1, "onset_of_direct_absorption_at_10_per_μm_eV": 6.35, "direct_absorption_at_589_nm_per_μm": 0, "efficiency_of_an_ideal_solar_cell_0.5_μm_thick_by_direct_absorption_percent": 0.0}, "ground_state": {"method": "r²SCAN", "program": "dft", "energy_above_hull_meV_per_atom": 2, "magnetic_order": "none"}, "notes_on_the_results": {"notes": ["Every transition is moved up by 1.06 eV, which makes the least direct gap 5.61 eV, as in HSE06. The band gap in HSE06 is 5.58 eV, and without phonons nothing is absorbed between the two.", "The transition across r²SCAN's least direct gap, at Γ, is allowed: its Kane energy 2|p|²/m is 1.52 eV, as a mean over polarisations (0.00 across c and 4.6 along c). Another strong transition lies only 0.09 eV higher, and isn't counted.", "Some polarisation reaches 1 per μm at 5.63 eV, and at 5.71 eV all of them do, a spread of 0.08 eV. By axis, it is first reached at 5.71 eV across c and 5.63 eV along c.", "Up to 13 eV, the mean ε₂, smoothed, has peaks of 4.7 at 8.7 eV and 4.3 at 10.6 eV.", "The onsets share the error of HSE06's gap. In our tests on crystals other than halides to which it gave 4 to 6 eV, HSE06 missed 14 measured band gaps by 0.4 eV on average, nearly always too narrow, and 28 edges of absorption by as much, either way."]}, "run_times": {"this_property": ["HSE06 single point with band energies (23 atoms, 36 k-points, bands at 4 k-points): 79 s on 16 vCPUs (AMD EPYC).", "r²SCAN single point with independent-particle optics, 2 runs (23 atoms, 72 k-points): 36 s (1 k-point for the optics, 84 empty bands) and 8.5 min (108 empty bands) on 4 vCPUs (AMD EPYC).", "Together these used 57 vCPU-minutes."]}}